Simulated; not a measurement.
{"formula": "AgAsO2", "space_group": "C2", "property": "elastic stiffness", "method": {"name": "r²SCAN, from the stresses under strains of about 1% with the atoms relaxed, at 0 K", "program": "dft", "known_error": "In our tests of r²SCAN on semiconductors and insulators without moments, the bulk modulus was typically 6% from the measured one (167 crystals), and the shear modulus 4%, mostly too high (57)."}, "notes": ["The constants are the independent ones, in Voigt's notation, with x along a and y in the plane of a and b.", "The first three moduli are a polycrystal's, as Hill's means of Reuss's and Voigt's bounds, and they give the sound speeds and the Debye temperature. The hydrostatic bulk modulus is a single crystal's, in the limit of zero pressure. The minimum conductivity is Cahill's estimate of what vibrations alone would carry in the same solid fully disordered, at high temperature, and isn't the crystal's.", "An elastically stable crystal can still have unstable vibrations.", "The remaining notes are on the crystal's structure and ground state.", "r²SCAN puts Cu's and Ag's filled d levels too high, so such a compound's gap is typically 0.8 to 1.5 eV too narrow, and can close."], "structure": {"cell": {"a": 9.373, "b": 4.515, "c": 6.743, "beta": 110.75}, "sites": [["Ag", "4c", 0.1142, 0, 0.3272], ["As", "4c", 0.1657, 0.9406, 0.8324], ["O", "4c", 0.2131, 0.5579, 0.9033], ["O", "4c", 0.2255, 0.4964, 0.3197]], "relaxed_in": "r²SCAN", "starting_structure": "a calculated one from the Materials Project"}, "values": {"bulk_modulus_GPa": 48.2, "shear_modulus_GPa": 16.9, "young_modulus_GPa": 45.5, "poisson_ratio": 0.34, "elastically_stable": true, "elastic_constants_GPa": {"C11": 80.3, "C12": 36.7, "C13": 40.8, "C22": 72.8, "C23": 30.3, "C33": 75.1, "C44": 19.9, "C55": 14.9, "C66": 19.1, "C15": 13.8, "C25": 2.6, "C35": 0.1, "C46": -9.2}, "density_g_per_cm3": 5.35, "hydrostatic_bulk_modulus_GPa": 47.2, "bulk_modulus_bounds_GPa": [47.2, 49.3], "shear_modulus_bounds_GPa": [15.0, 18.8], "universal_anisotropy_index": 1.3, "bulk_over_shear_modulus": 2.85, "young_moduli_along_x_y_z_GPa": [40.1, 53.1, 48.9], "linear_compressibilities_along_x_y_z_per_TPa": [6.99, 7.85, 6.36], "longitudinal_sound_speed_km_per_s": 3.64, "transverse_sound_speed_km_per_s": 1.78, "mean_sound_speed_km_per_s": 2.0, "debye_temperature_K": 233, "minimum_lattice_thermal_conductivity_W_per_m_K": 0.61}, "ground_state": {"method": "r²SCAN", "program": "dft", "energy_above_hull_meV_per_atom": 53, "magnetic_order": "none"}, "run_times": {"this_property": ["r²SCAN relaxation in a fixed cell for the elastic constants, 5 runs (8 atoms, 162 k-points): from 13 s (5 steps) to 28 s (6 steps) on 16 vCPUs, summing to 97 s.", "r²SCAN relaxation in a fixed cell for the elastic constants, 4 runs (8 atoms, 162 k-points): from 12 s (2 steps) to 2.5 min (6 steps) on 4 vCPUs, summing to 3.8 min.", "Together these used 41 vCPU-minutes."]}}